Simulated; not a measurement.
{"defect": "a vacancy of N", "passivant": "O", "place": "1.5 Å into the amorphous Si₃N₄ from interface 1, the Ga face, (0001), of GaN under Si₃N₄", "stack": "Si₃N₄ on the polar faces of GaN", "series": ["the passivants of one N vacancy (at N240, a vacancy of N) in a stack of Si₃N₄ on the polar faces of GaN, by the passivant", "O at the N vacancy of amorphous Si₃N₄ in a stack of Si₃N₄ on the polar faces of GaN, by its depth at interface 1, the Ga face, (0001), of GaN under Si₃N₄", "O, at the vacancy that N240 leaves in a stack of Si₃N₄ on the polar faces of Al₀.₂₅Ga₀.₇₅N, and in stacks of the same bonding, by the channel's share of Al"], "model": "The clean cell has 292 atoms and is 11.5 × 11.5 Å in the plane. It repeats 12 Å of GaN and 11 Å of amorphous Si₃N₄, with no vacuum. In the plane the GaN has r²SCAN's lattice constant (a = 3.184 Å). The film is one small network of about 3.0 g/cm³, which stands in for the glass. 10% of its atoms are H, which its band edges and permittivity leave out. Interface 1 has 13 Ga–N bonds to the film. Interface 2 has seven N–Si bonds to the film, with three threefold N atoms left unbonded to it. Both faces' bonding was chosen by counting electrons, to fill every bond and to offset the crystal's polarisation. In r²SCAN the highest filled level, which lies mostly on N in the film, is 0.4 eV over the channel's valence edge. The cell has one twofold N atom, five fourfold N atoms and one fivefold Si atom. The cell is one of 48 networks that were annealed by switching bonds under a model of springs, with 21 H atoms on chosen sorts of site. The learned potential PET-MAD relaxed the lowest, and r²SCAN chose among eight for a low energy, a clean gap, a small field in the channel and a usual density. The cell was aged until 47 anneals and pushes with PET-MAD proposed nothing that r²SCAN put 0.01 eV lower. r²SCAN then relaxed its atoms and its period. A real interface has many local structures, and this is only one.", "method": "Plane-wave PAW DFT in our DFT code, with waves that fade out about a cutoff of 510 eV and end at 561, the one k-point (¼, ¼, ¼) and 0.01 eV of Gaussian smearing. The meta-GGA r²SCAN and the screened hybrid HSE06 each relaxed all the atoms, at a fixed lattice. The learned potential PET-MAD, which knows no charge, relaxed 72 starts of the bare defect and 48 with the passivant, and proposed their forms. Rough neutral single points, and then the relaxed states' orbitals, suggested which charges could be stable with the Fermi level between about 0.0 and 4.8 eV on HSE06's scale below. No charge past ±4 was tried, nor past ±2 in a cell that differs from the clean one only by an O atom or an added H. r²SCAN relaxed the likeliest forms, and any that were built by rule, with the charge +3, +2, +1, 0, −1, −2 or −3 when bare and +1, 0 or −1 with the passivant. In each charge that the bare defect or the passivated one held, it also relaxed any new form among the lowest two that another learned potential found from those forms and 32 or more distortions. For the bare and the passivated defect that search had two rounds, whose starts and forms are counted together, repeats included. The second had more and other distortions, and handed up to twice as many forms to r²SCAN. HSE06 relaxed the lowest of them, and further starts. Each charge's lowest state was then solved again with a free spin and a search for lower electronic states. A charge counts only if it stays at the defect, and its periodic images are removed by this study's own solution of Komsa and Pasquarello's model for layered dielectrics. The single points are only of the charges that HSE06 holds. So small a cell can't show a shallow level. A layer's band edges are calculated apart, in the same functional on a k-mesh, and lined up by the potential at its inner atoms. They are the bulk material's, and lack a thin layer's confinement, though a monolayer's are those of the lone sheet. A crystal's have r²SCAN's shift from spin–orbit coupling, which nothing else has, and a glass's lie in the tails of its bands. No energy has vibrations or temperature.", "known_errors": "Against 10 measured activation energies of H₂'s reaction with dangling bonds and of the H's loss, with zero-point terms, HSE06 was 0.35 eV off on average (16% of their size). That missed our marks, but beat predicting no change between like cases. The others' mean misses were: HISS 0.36 eV (17%), r²SCAN 0.39 eV (18%). At the Si and Ge of a channel, its barriers counted from H₂ in the gas were on average 0.33 eV too low (21%), and its energies to free an H atom 0.48 eV too high (18%). Some of the measured barriers count from H₂ dissolved in the oxide, which could move that first error by 0.1 eV (6%) either way. Those are all in Si, SiGe, SiC or SiO₂, and no other material's, passivant's or step's energy was checked. r²SCAN's anharmonic X–H stretches were on average 2.6% from 12 measured ones, some of them on free surfaces. That failed our check, as it did no better between like cases than predicting no change. Against 10 measured levels of dangling bonds at Si and SiC under SiO₂, HSE06 was 0.58 eV off on average (28% of the gap). That failed our check, as it did no better between like cases than predicting no change. On Si its +1/0 levels were on average 0.31 eV too low (28%), and its 0/−1 levels 0.13 eV too high (12%). On SiC those of a C adatom over a second-layer C, which may not be the measured centre, were 2.01 eV too high (62%). On the hollow site, which was tried afterwards, its +1/0 level was 0.43 eV too low (13%), and its 0/−1 level 0.92 eV too high (28%). Against 46 measured levels of main-group defects in bulk crystals, placed in the middle of such stacks' channels, HSE06 gave a value for 43, and was 0.13 eV off on average (7% of the gap). That missed our marks, but beat predicting no change between like cases. Against 24 measured levels of transition metals placed likewise, HSE06 was 0.18 eV off on average (13% of the gap). That passed our check. Against 9 measured levels in insulators, which are less surely assigned, HSE06 gave a value for 7, and was 0.54 eV off on average (8% of the insulator's calculated gap), mostly too low. That missed our marks, but beat predicting no change between like cases. Against 36 measured valence offsets at insulators, HSE06 was 0.73 eV off on average (36% of their size), mostly too low. That missed our marks, but beat predicting no change between like cases. HSE06's isotropic hyperfine couplings were a median of 22% from 9 measured ones. That missed our marks, but beat predicting no change between like cases. This stack's HSE06 barrier for holes from amorphous Si₃N₄ into GaN, at its (0001) face, is 0.10 eV (23%) over the median of 4 laboratories' measurements, which span 1.6 eV. This stack's HSE06 barrier for holes from GaN into amorphous Si₃N₄, at its (000-1) face, is 0.51 eV (11% of the latter layer's calculated gap) under the median of 2 laboratories' measurements. At the nitride's K centre (a dangling bond on Si with three N behind it), HSE06 had the neutral's spin on that Si, as measured, at 6 of 6 sites, and the measured negative U at 2 of 6 sites (with no value at 1). The mean of its two levels was 1.22 eV too low (27% of the gap). This is no independent check. A 4×4 k-mesh moved r²SCAN's formation energies of seven defects by up to 0.03 eV (about 1%) in a stack on Si that is 12 Å wide, and a Si vacancy's by 0.18 eV (about 5%) in one of 11 Å. The search for forms had one round unless the method says two, and it can miss a lower one, above all in a glass. After one round, a harder search put some charge over 0.1 eV lower in r²SCAN in 18 of 70 random defects, by 0.55 eV on average (19% of those formation energies) and up to 1.3. After two, a third round did so in 8 of 50 others, by 0.47 eV on average (23% of those formation energies) and up to 1.0. A state with fewer than two unpaired electrons had our DFT code's light search for lower electronic states, and its standard one lowered none of 180 such states. In 139 defects, VASP's r²SCAN levels on the same structures differed by 0.02 eV on average (0.8% of the first layer's HSE06 gap). In 73 cases drawn at random, a wider search from another seed found a passivated form over 0.1 eV lower in r²SCAN for 21, by up to 3.44 eV (74% of its binding energy). In 69 cases, VASP's r²SCAN binding energy on the same structures differed by 0.03 eV on average (0.5%).", "notes": ["In HSE06 the valence band of amorphous Si₃N₄ reaches into the gap of GaN, to 0.49 eV, so a level or a Fermi level under that lies in that band.", "Bare: In charge 0 the atoms ended in different forms in HSE06 and r²SCAN, so part of their difference is one of structure.", "Bare: In HSE06's charge +1, 0 and −1 one of the stack's own H atoms has left its bond (N153–H154), which makes another defect. Its energy and levels include that reaction.", "Bare: The defect may have further levels in its own layer's wider gap, since a charge whose orbital lies in the bands of GaN can't be kept on it here.", "With the passivant: In HSE06's charge +1 one of the stack's own H atoms has left its bond (N153–H154), which makes another defect. Its energy and levels include that reaction.", "With the passivant: The defect may have further levels in its own layer's wider gap, since a charge whose orbital lies in the bands of GaN can't be kept on it here."], "conventions": "Edges, levels and orbitals count from each functional's own valence edge of GaN, where that layer comes nearest to the bare defect. A built-in field makes that edge vary with depth, which moves any energy that changes the charge. A binding energy is what it takes to remove the passivant, and a reaction energy is negative where passivation gives energy off. An energy at an edge or at mid-gap has the Fermi level there in GaN, and each defect in its lowest held charge. Atoms keep their numbers in the clean stack, added ones follow those, and z runs across the layers. Each near atom is at its periodic image nearest the defect, so a bond may cross the cell's edge. An IAO charge is an atom's charge in our DFT code's intrinsic atomic orbitals.", "band_edges_eV": {"HSE06": {"GaN": {"valence": 0.0, "conduction": 3.21}, "amorphous Si₃N₄": {"valence": 0.49, "conduction": 4.93}}, "HISS": {"GaN": {"valence": 0.0, "conduction": 4.06}, "amorphous Si₃N₄": {"valence": 0.39, "conduction": 5.67}}, "TASK": {"GaN": {"valence": 0.0, "conduction": 3.11}, "amorphous Si₃N₄": {"valence": 0.56, "conduction": 5.07}}, "r²SCAN": {"GaN": {"valence": 0.0, "conduction": 2.36}, "amorphous Si₃N₄": {"valence": 0.55, "conduction": 4.11}}, "G₀W₀ from HSE06, in the bulk crystal, on HSE06's scale, with no like correction to the defect's levels": {"known_error": "G₀W₀'s edges aren't shown to be better than the hybrids'. It has no vertex terms or vibrations, its gap of Si is 1.41 eV, or 26% over the 1.12 measured at room temperature, and a start from r²SCAN made seven crystals' gaps 6 to 15% narrower.", "GaN": {"valence": -0.8, "conduction": 3.11}}}, "binding_energy_eV": {"against a free O atom": {"with both in charge +1": {"HSE06": 7.68, "HISS": 7.94, "r²SCAN": 7.95}, "with both in charge 0": {"HSE06": 7.09, "HISS": 7.42, "r²SCAN": 7.36}, "with both in charge −1": {"HSE06": 7.06, "HISS": 7.15, "r²SCAN": 7.35}, "at the valence edge": {"HSE06": 7.68, "HISS": 7.94, "r²SCAN": 7.95}, "at mid-gap": {"HSE06": 7.68, "HISS": 7.94, "r²SCAN": 7.95}, "at the conduction edge": {"HSE06": 7.06, "HISS": 7.15, "r²SCAN": 7.35}}}, "reaction_energy_at_mid-gap_eV": {"exchanging atoms with O₂ molecules": {"HSE06": -4.97, "HISS": -5.41, "r²SCAN": -5.12}, "from H₂O, giving off H₂": {"HSE06": -2.35, "HISS": -2.65, "r²SCAN": -2.64}}, "effect on the gap of GaN": {"bare, it has a deep level in the gap; with the passivant, it has a deep level in the gap": ["HSE06", "HISS", "TASK", "r²SCAN"]}, "lowest_held_charges_as_the_Fermi_level_rises_through_that_gap": {"bare": {"HSE06": ["+1", "−1"], "HISS": ["+1", "−1"], "TASK": ["+1", "−1"], "r²SCAN": ["+1", "−1"]}, "passivated": {"HSE06": ["+1", "−1"], "HISS": ["+1", "−1"], "TASK": ["+1", "−1"], "r²SCAN": ["+1", "−1"]}}, "charge_transition_levels_eV": {"bare": {"+1/0, which are never the lowest together in HSE06": {"HSE06": 2.58, "HISS": 3.07, "TASK": 2.08, "r²SCAN": 1.91}, "+1/−1": {"HSE06": 2.3, "HISS": 2.72, "TASK": 1.7, "r²SCAN": 1.67}, "0/−1, which are never the lowest together in HSE06": {"HSE06": 2.03, "HISS": 2.37, "TASK": 1.32, "r²SCAN": 1.43}}, "passivated": {"+1/0, which are never the lowest together in HSE06": {"HSE06": 3.17, "HISS": 3.6, "TASK": 2.7, "r²SCAN": 2.5}, "+1/−1": {"HSE06": 2.62, "HISS": 3.12, "TASK": 2.2, "r²SCAN": 1.97}, "0/−1, which are never the lowest together in HSE06": {"HSE06": 2.07, "HISS": 2.64, "TASK": 1.69, "r²SCAN": 1.43}}}, "agreement_of_the_functionals": {"spread_of_the_binding_energy_at_mid-gap": "0.27 eV, or 4% of HSE06's binding energy", "all_give_the_reaction_with_the_elements_one_sign": true}, "bare_at_mid-gap_in_HSE06": [{"charge": "+1", "net_spin_moment_mu_B": 0, "atoms": [{"atom": "Si229", "bonds_angstrom": {"N291": 1.744, "N285": 1.772, "N242": 1.797, "Si218": 2.461}, "bond_angles_degrees": [88.7, 89.4, 93.9, 98.9, 129.5, 139.9], "iao_charge": 0.97, "iao_charge_in_the_clean_stack": 1.46}, {"atom": "Si218", "bonds_angstrom": {"N276": 1.75, "N269": 1.759, "N153": 1.767, "Si229": 2.461}, "bond_angles_degrees": [92.2, 104.5, 109.7, 113.3, 117.3, 118.5], "iao_charge": 1.2, "iao_charge_in_the_clean_stack": 1.47}, {"atom": "Ga142", "bonds_angstrom": {"N121": 1.872, "N126": 1.875, "N135": 1.885}, "bond_angles_degrees": [116.7, 118.0, 120.1], "iao_charge": 0.93, "iao_charge_in_the_clean_stack": 0.89}, {"atom": "N153", "bonds_angstrom": {"Si218": 1.767, "Si200": 1.799, "Ga144": 1.99}, "bond_angles_degrees": [115.7, 117.3, 119.5], "iao_charge": -1.03, "iao_charge_in_the_clean_stack": -0.89}, {"atom": "H154", "bonds_angstrom": {"N272": 1.025}, "iao_charge": 0.32, "iao_charge_in_the_clean_stack": 0.32}], "distances_across_the_defect_angstrom": {"Si229–Si218": 2.46, "Si229–Ga142": 3.98, "Si218–Ga142": 4.06}, "new_bonds_angstrom": {"H154–N272": 1.03, "Si218–Si229": 2.46}, "broken_bonds_angstrom": {"N153–H154": 2.28}, "largest_move_of_a_host_atom_angstrom": {"within 5 Å": 1.41, "beyond": 0.2}, "localised_orbitals": [{"eV": 3.53, "spin": "both", "filling": 0.0, "share_on_the_near_atoms": 0.53, "largest_shares": {"Ga142": 0.24, "Si229": 0.07, "N135": 0.06, "N121": 0.05}}], "included_correction_for_periodic_images_eV": 0.1}], "passivated_in_HSE06": [{"charge": "+1", "net_spin_moment_mu_B": 0, "atoms": [{"atom": "O293", "bonds_angstrom": {"Si229": 1.587, "Si218": 1.706}, "bond_angles_degrees": [122.5], "iao_charge": -0.86}, {"atom": "N153", "bonds_angstrom": {"Si218": 1.742, "Si200": 1.768, "Ga144": 1.979}, "bond_angles_degrees": [116.8, 117.8, 119.0], "iao_charge": -1.05, "iao_charge_in_the_clean_stack": -0.89}, {"atom": "H154", "bonds_angstrom": {"N272": 1.024}, "iao_charge": 0.32, "iao_charge_in_the_clean_stack": 0.32}], "new_bonds_angstrom": {"H154–N272": 1.02, "Si218–O293": 1.71, "Si229–O293": 1.59}, "broken_bonds_angstrom": {"N153–H154": 2.32}, "largest_move_of_a_host_atom_angstrom": {"within 5 Å": 1.39, "beyond": 0.14}, "included_correction_for_periodic_images_eV": 0.09, "near_atoms_angstrom": {"O293": [-0.18, 0.03, -0.16], "Si218": [0.62, -1.45, 0.12], "Si229": [-0.94, 0.82, 0.98], "N153": [2.12, -1.15, -0.71], "N276": [-0.53, -2.51, -0.65], "N285": [-0.61, 0.27, 2.6], "N269": [0.92, -1.74, 1.82], "N291": [-0.78, 2.5, 1.1], "N242": [-2.65, 0.86, 1.28], "Ga142": [-1.1, 0.43, -2.91], "H160": [1.27, 2.78, -0.98], "H154": [3.01, 1.0, -0.74], "Ga144": [1.99, -0.49, -2.57], "Si205": [0.63, -0.62, 3.25], "N126": [0.2, -0.87, -3.25], "Si203": [0.69, 2.92, 1.89], "N241": [2.34, 2.21, 1.52], "Si200": [3.53, -2.09, -0.23], "N272": [3.72, 1.73, -0.81]}}, {"charge": "0", "net_spin_moment_mu_B": 1, "atoms": [{"atom": "O293", "bonds_angstrom": {"Si229": 1.581, "Si218": 1.655}, "bond_angles_degrees": [127.0], "iao_charge": -0.87}, {"atom": "Ga142", "bonds_angstrom": {"N121": 1.972, "N135": 1.992, "N126": 2.018}, "bond_angles_degrees": [106.9, 108.5, 108.5], "iao_charge": 0.58, "iao_charge_in_the_clean_stack": 0.89}], "new_bonds_angstrom": {"Si218–O293": 1.66, "Si229–O293": 1.58}, "largest_move_of_a_host_atom_angstrom": {"within 5 Å": 0.28, "beyond": 0.11}, "hirshfeld_spins": {"Ga142": 0.46, "N135": 0.08, "N121": 0.07}, "hyperfine_couplings_MHz": [{"atom": "Ga142", "isotope": "Ga-69", "isotropic": 3090.7, "principal_values": [2993.0, 2996.5, 3282.7]}, {"atom": "O293", "isotope": "O-17", "isotropic": -70.8, "principal_values": [-83.1, -64.8, -64.5]}, {"atom": "N135", "isotope": "N-14", "isotropic": 48.1, "principal_values": [44.2, 44.4, 55.7]}, {"atom": "N121", "isotope": "N-14", "isotropic": 34.8, "principal_values": [31.1, 31.3, 42.1]}], "localised_orbitals": [{"eV": 2.33, "spin": "up", "filling": 1.0, "share_on_the_near_atoms": 0.63, "largest_shares": {"Ga142": 0.44, "N135": 0.09, "N121": 0.08, "O293": 0.08}}], "included_correction_for_periodic_images_eV": 0.0}, {"charge": "−1", "net_spin_moment_mu_B": 0, "atoms": [{"atom": "O293", "bonds_angstrom": {"Si218": 1.608, "Si229": 1.62}, "bond_angles_degrees": [145.0], "iao_charge": -0.92}, {"atom": "Si229", "bonds_angstrom": {"O293": 1.62, "N291": 1.755, "N242": 1.777, "Ga142": 2.511}, "bond_angles_degrees": [88.2, 91.0, 105.8, 117.3, 126.3, 129.1], "iao_charge": 1.18, "iao_charge_in_the_clean_stack": 1.46}, {"atom": "N285", "bonds_angstrom": {"Si205": 1.601, "Si197": 1.641}, "bond_angles_degrees": [129.2], "iao_charge": -1.19, "iao_charge_in_the_clean_stack": -1.15}], "new_bonds_angstrom": {"Ga142–Si229": 2.51, "Si218–O293": 1.61, "Si229–O293": 1.62}, "broken_bonds_angstrom": {"Si229–N285": 3.03}, "largest_move_of_a_host_atom_angstrom": {"within 5 Å": 0.82, "beyond": 0.18}, "included_correction_for_periodic_images_eV": 0.09}], "higher_forms_with_the_passivant": {"charge +1": {"HSE06": [{"eV_higher": 0.06, "net_spin_moment_mu_B": 0, "new_bonds_angstrom": {"Si218–O293": 1.69, "Si229–O293": 1.59}}], "r²SCAN": [{"eV_higher": 0.06, "net_spin_moment_mu_B": 0, "new_bonds_angstrom": {"Si218–O293": 1.69, "Si229–O293": 1.6}}, {"eV_higher": 1.02, "net_spin_moment_mu_B": 0, "new_bonds_angstrom": {"Si218–O293": 1.68, "Si229–O293": 1.59}}]}, "charge 0": {"r²SCAN": [{"eV_higher": 0.72, "net_spin_moment_mu_B": 1, "new_bonds_angstrom": {"Ga142–Si229": 2.53, "Si218–O293": 1.62, "Si229–O293": 1.62}, "broken_bonds_angstrom": {"Si229–N285": 3.05}}]}, "charge −1": {"HSE06": [{"eV_higher": 0.15, "net_spin_moment_mu_B": 0, "new_bonds_angstrom": {"Ga142–Si229": 2.51, "H154–N272": 1.03, "Si218–O293": 1.62, "Si229–O293": 1.61}, "broken_bonds_angstrom": {"N153–H154": 2.31, "Si229–N285": 3.02}}], "r²SCAN": [{"eV_higher": 0.15, "net_spin_moment_mu_B": 0, "new_bonds_angstrom": {"Ga142–Si229": 2.5, "H154–N272": 1.03, "Si218–O293": 1.62, "Si229–O293": 1.61}, "broken_bonds_angstrom": {"N153–H154": 2.28, "Si229–N285": 3.03}}, {"eV_higher": 0.68, "net_spin_moment_mu_B": 0, "new_bonds_angstrom": {"Ga142–O293": 1.78, "Si218–Si229": 2.45, "Si229–O293": 1.6}, "broken_bonds_angstrom": {"Si229–N285": 2.65}}, {"eV_higher": 0.92, "net_spin_moment_mu_B": 0, "new_bonds_angstrom": {"Ga142–Si229": 2.5, "Si218–O293": 1.61, "Si229–O293": 1.62}, "broken_bonds_angstrom": {"Si229–N285": 3.03}}]}}, "run_times": ["r²SCAN relaxation in our DFT code, 31 runs (291 to 292 atoms): 60 to 573 s each on 16 vCPUs (AMD EPYC, Intel Xeon).", "search of the defect's forms with the learned potential PET-MAD, 4 runs (291 to 292 atoms): 269 to 554 s each on 16 vCPUs (AMD EPYC, Intel Xeon).", "r²SCAN single point with a search for lower states in our DFT code, 6 runs (291 to 292 atoms): 124 to 298 s each on 16 vCPUs (AMD EPYC, Intel Xeon).", "r²SCAN rough single points on the proposed forms in our DFT code, 9 runs (291 to 292 atoms): 28 to 184 s each on 16 vCPUs (AMD EPYC, AMD EPYC 9755, Intel Xeon, Intel Xeon 6975P-C).", "relaxations with a learned potential, and not DFT, 12 runs (291 to 292 atoms): 5 to 17 s each on one shared H100.", "HSE06 relaxation in our DFT code, 5 runs (291 to 292 atoms): 333 to 727 s each on 16 vCPUs (AMD EPYC, Intel Xeon).", "HSE06 single point with a search for lower states in our DFT code (292 atoms): 599 s on 32 vCPUs (AMD EPYC).", "HSE06 relaxation in our DFT code, 2 runs (291 atoms): 540 to 569 s each on 32 vCPUs (AMD EPYC, Intel Xeon).", "HSE06 single point with a search for lower states in our DFT code, 3 runs (291 atoms): 35 to 39 s each on one H200.", "HISS single point with a search for lower states in our DFT code, 3 runs (291 atoms): 49 to 65 s each on one H200.", "HISS single point with a search for lower states in our DFT code (292 atoms): 620 s on 32 vCPUs (AMD EPYC).", "TASK single point with a search for lower states in our DFT code, 4 runs (291 to 292 atoms): 135 to 289 s each on 16 vCPUs (AMD EPYC, Intel Xeon).", "r²SCAN relaxation in our DFT code, 14 runs (292 atoms): 12 to 23 s each on one H100.", "r²SCAN single point with a search for lower states in our DFT code, 3 runs (292 atoms): 13 to 16 s each on one H100.", "HSE06 relaxation in our DFT code, 6 runs (292 atoms): 18 to 32 s each on one H100.", "HSE06 single point with a search for lower states in our DFT code, 3 runs (292 atoms): 39 to 60 s each on one H100.", "HISS single point with a search for lower states in our DFT code, 3 runs (292 atoms): 63 to 84 s each on one H100.", "TASK single point with a search for lower states in our DFT code, 3 runs (292 atoms): 13 to 18 s each on one H100."]}